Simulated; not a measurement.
{"formula": "NaBiH2F8", "space_group": "P-1", "property": "relaxed structure and formation energy", "method": {"name": "r²SCAN+rVV10", "program": "dft", "known_error": "On molecular and organic crystals with hydrogen in our tests, none with a Hubbard U, it put 14 formation energies 0.1 eV per atom below their measured enthalpies, and made volumes 5% too small, on average. Its competing phases and elements may have used any of our builds. Put on one zero, their energies agreed within 0.13 meV per atom in nine of ten, but about one magnetic run in fifty ended in another state."}, "notes": ["A learned potential took the relaxation's first steps, and DFT finished it. No distortion of lower symmetry was looked for, except any that an order of spins or orbitals brings, so the crystal may be unstable against one.", "The values with spin–orbit coupling rest on a further run, with no atom moved. All the others leave it out. In our tests on four compounds of Pb, formation energies lay 0.12 eV per atom below measured enthalpies on average without the coupling, and 0.03 below with it.", "The hull is built from a list of measured and predicted phases of these elements, in the same method. Most of those were relaxed by a learned potential and then loosely by DFT, which in a few left the potential's cell as it was.", "Without spin–orbit coupling, which lowers free atoms of Tl, Pb, Bi and Po, the cohesive energy is too high.", "A label such as F1 counts that element's sites, in the structure's order.", "Through its 6 F, Na shares edges with 2 Bi. Through its 6 F, Bi shares edges with 2 Na.", "The formation energy is relative to bcc Na, rhombohedral Bi, H₂ molecules and F₂ molecules.", "Our list of phases has no other structure of this formula, so none was compared.", "The gap of a halide in r²SCAN+rVV10 is typically 25 to 35% too narrow, by our tests."], "structure": {"cell": {"a": 4.7, "b": 4.797, "c": 6.949, "alpha": 86.31, "beta": 90.38, "gamma": 74.63}, "sites": [["Na", "1a", 0, 0, 0], ["Bi", "1b", 0, 0, 0.5], ["H", "2i", 0.3011, 0.4271, 0.8459], ["F", "2i", 0.2249, 0.7824, 0.2877], ["F", "2i", 0.2294, 0.7485, 0.7278], ["F", "2i", 0.2671, 0.2565, 0.5051], ["F", "2i", 0.303, 0.2944, 0.9531]], "relaxed_in": "r²SCAN+rVV10", "before_relaxation": {"source": "a calculated one from the Alexandria database", "space_group": "P-1", "cell": {"a": 4.899, "b": 5.037, "c": 7.157, "alpha": 83.19, "beta": 89.75, "gamma": 74.8}, "sites": [["Na", "1a", 0, 0, 0], ["Bi", "1b", 0, 0, 0.5], ["H", "2i", 0.2739, 0.4438, 0.8447], ["F", "2i", 0.2242, 0.796, 0.2939], ["F", "2i", 0.2251, 0.745, 0.7314], ["F", "2i", 0.2608, 0.2513, 0.4993], ["F", "2i", 0.2876, 0.293, 0.9441]]}}, "values": {"formation_energy_eV_per_atom": -2.1, "energy_above_hull_meV_per_atom": 38, "cohesive_energy_eV_per_atom": 3.39, "band_gap_eV": 3.66, "gap_is_direct": false, "least_direct_gap_eV": 3.7, "density_g_per_cm3": 4.25, "volume_Å3_per_atom": 12.56, "magnetic_order": "none", "formation_energy_with_spin_orbit_eV_per_atom": -2.057, "band_gap_with_spin_orbit_eV": 3.69, "least_direct_gap_with_spin_orbit_eV": 3.73, "dimensions_of_bonding": 1, "is_polar": false, "nearest_neighbours_Å": {"H–F": 0.95, "Bi–F": 1.98, "Na–F": 2.27}, "neighbours": {"Na": "6 F (2 at 2.27, 2 at 2.31 and 2 at 2.41 Å) [NaF₆ octahedron, angles 68 to 112°]", "Bi": "6 F (2 at 1.98, 2 at 2.00 and 2 at 2.04 Å) [BiF₆ octahedron, angles 82 to 98°]", "H": "1 F at 0.95 Å, facing 1 F at 1.65 Å (F–H···F 156°)", "F1": "1 Bi at 2.00 Å and 1 Na at 2.31 Å", "F2": "1 H at 1.65 Å (bonded to another atom), 1 Bi at 2.04 Å and 1 Na at 2.41 Å", "F3": "1 Bi at 1.98 Å", "F4": "1 H at 0.95 Å and 1 Na at 2.27 Å"}, "shortest_distances_of_other_pairs_Å": {"Na–Bi": 3.47}, "lowest_mixture_of_other_formulas": [{"formula": "NaBiF6", "space_group": "R-3", "share_of_atoms": 0.667, "formation_energy_eV_per_atom": -2.369, "structure_is_from": "the Materials Project"}, {"formula": "HF", "space_group": "Cmc2_1", "share_of_atoms": 0.333, "formation_energy_eV_per_atom": -1.678, "structure_is_from": "our own calculations"}], "energy_above_that_mixture_meV_per_atom": 38}, "notes_on_the_results": {"notes": ["The strongest bonds, judged by their lengths, form chains, and the shortest contact between those is H–F at 1.65 Å. Between atoms other than H it is F–F at 2.54 Å.", "No moments survive from a start with parallel spins.", "The band gap is indirect, from the zone-boundary point k = (0.5, 0.5, 0) to Γ. The least direct gap lies at Γ. Here k is in the reciprocal axes of the conventional cell."]}, "run_times": {"relaxation_and_ground_state": ["The learned potential PET-MAD, first guess at the structure, which DFT may not use (12 atoms): 22 s on 4 vCPUs (AMD EPYC).", "r²SCAN+rVV10 single point (12 atoms, 64 k-points, spin-polarised): 5 s on 16 vCPUs (Intel Xeon).", "r²SCAN+rVV10 single point (12 atoms, 48 k-points): 5 s on 4 vCPUs (AMD EPYC).", "r²SCAN+rVV10 relaxation, 2 runs (12 atoms): 7 s (64 k-points, 10 steps) and 10 s (280 k-points, 2 steps) on 16 vCPUs.", "r²SCAN+rVV10 single point with band energies (12 atoms, 64 k-points, bands at 218 k-points): 3 s on 16 vCPUs (AMD EPYC).", "r²SCAN+rVV10 single point with band energies (12 atoms, 64 k-points, bands at 14 k-points): 5 s on 4 vCPUs (AMD EPYC).", "r²SCAN+rVV10+SOC single point with band energies (12 atoms, 48 k-points, bands at 14 k-points): 12 s on 16 vCPUs (Intel Xeon).", "Together these used 12 vCPU-minutes."]}}